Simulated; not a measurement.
{"formula": "Hf2ZrZn3", "space_group": "P4/mmm", "property": "plasma frequency and Fermi velocity", "method": {"name": "r²SCAN", "program": "The DFT code and BoltzTraP2 26.3.1", "known_error": "In our tests on 28 metals, its plasma frequencies missed the measured ones by 13% in the median and were mostly too high, most of all in the magnets Fe and FeSn, at 1.7 and 2.6 times the measured."}, "notes": ["BoltzTraP2 interpolated the bands from 2940 irreducible k-points. The sums over the Fermi surface are at 300 K, without spin–orbit coupling. The plasma frequency is Drude's, unscreened. All electrons are taken to have one mean free path λ, which isn't calculated. Correlations that make electrons heavier are left out."], "values": {"plasma_frequency_eV": 2.15, "rms_fermi_velocity_1e5_m_per_s": 4.11, "resistivity_times_mean_free_path_1e-16_ohm_m2": 45.4, "lowest_plasma_frequency_eV": 2.02, "highest_plasma_frequency_eV": 2.22, "resistivity_times_mean_free_path_along_best_axis_1e-16_ohm_m2": 44.2, "resistivity_times_mean_free_path_along_worst_axis_1e-16_ohm_m2": 48.2}, "structure": {"cell": {"a": 3.288, "c": 9.915}, "sites": [["Hf", "2g", 0, 0, 0.3347], ["Zr", "1a", 0, 0, 0], ["Zn", "1d", 0.5, 0.5, 0.5], ["Zn", "2h", 0.5, 0.5, 0.1719]], "relaxed_in": "r²SCAN", "starting_structure": "a calculated one from the Alexandria database"}, "ground_state": {"method": "r²SCAN", "program": "dft", "energy_above_hull_meV_per_atom": 22, "magnetic_order": "none"}, "notes_on_the_results": {"notes": ["The plasma frequency is 2.22 eV in the ab plane and 2.02 along c, with a root mean square of 2.15. On their own k-mesh, these sums have 0.19 states per eV and atom at the Fermi level.", "The resistivity times λ is 44.2 × 10⁻¹⁶ Ω m² in the ab plane and 48.2 along c, with a harmonic mean of 45.4."]}, "run_times": {"this_property": ["r²SCAN single point with band energies, 6 runs (6 atoms, 392 k-points): from 15 s (bands at 84 k-points) to 37 s (bands at 320 k-points) on 4 vCPUs (AMD EPYC), summing to 2.7 min.", "r²SCAN single point with band energies, 3 runs (6 atoms, 392 k-points): from 9 s (bands at 462 k-points) to 24 s (bands at 2,940 k-points) on 16 vCPUs (AMD EPYC), summing to 47 s.", "BoltzTraP2, band interpolation and Boltzmann transport, 5 runs (6 atoms, 5 bands): from 2 s (84 irreducible k-points) to 76 s (2,940 irreducible k-points) on 4 vCPUs (AMD EPYC), summing to 96 s.", "Together these used 30 vCPU-minutes."]}}